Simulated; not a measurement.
{"formula": "MoRh7", "space_group": "Fm-3m", "property": "plasma frequency and Fermi velocity", "method": {"name": "r²SCAN", "program": "The DFT code and BoltzTraP2 26.3.1", "known_error": "In our tests on 28 metals, its plasma frequencies missed the measured ones by 13% in the median and were mostly too high, most of all in the magnets Fe and FeSn, at 1.7 and 2.6 times the measured."}, "notes": ["BoltzTraP2 interpolated the bands from 165 irreducible k-points. The sums over the Fermi surface are at 300 K, without spin–orbit coupling. The plasma frequency is Drude's, unscreened. All electrons are taken to have one mean free path λ, which isn't calculated. Correlations that make electrons heavier are left out."], "structure": {"cell": {"a": 7.631}, "sites": [["Mo", "4a", 0, 0, 0], ["Rh", "4b", 0.5, 0.5, 0.5], ["Rh", "24d", 0, 0.25, 0.25]], "relaxed_in": "r²SCAN", "starting_structure": "a calculated one from the Alexandria database"}, "values": {"plasma_frequency_eV": 6.79, "rms_fermi_velocity_1e5_m_per_s": 4.99, "resistivity_times_mean_free_path_1e-16_ohm_m2": 5.75}, "ground_state": {"method": "r²SCAN", "program": "dft", "energy_above_hull_meV_per_atom": 56, "magnetic_order": "none"}, "notes_on_the_results": {"notes": ["On their own k-mesh, these sums have 0.98 states per eV and atom at the Fermi level."]}, "run_times": {"this_property": ["r²SCAN single point with band energies, 3 runs (8 atoms, 432 k-points): from 9 s (bands at 35 k-points) to 16 s (bands at 165 k-points) on 4 vCPUs (AMD EPYC), summing to 36 s.", "r²SCAN single point with band energies, 2 runs (8 atoms, 432 k-points, bands at 320 k-points): 8 to 12 s each on 16 vCPUs (AMD EPYC).", "BoltzTraP2, band interpolation and Boltzmann transport, 3 runs (8 atoms): from 10 s (15 bands, 35 irreducible k-points) to 14 s (15 bands, 165 irreducible k-points) on 4 vCPUs (AMD EPYC), summing to 35 s.", "Together these used 10 vCPU-minutes."]}}